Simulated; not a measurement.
{"formula": "Ni4B3", "space_group": "Pnma", "property": "relaxed structure and ground state", "method": {"name": "rev-vdW-DF2", "program": "VASP 6.6.1", "in_general": "The crystal is relaxed with density functional theory in VASP, a plane-wave PAW code, using rev-vdW-DF2, a nonlocal van der Waals functional, with spin. DFT starts from a learned potential's guess (PET-MAD or PET-OMat) where that lies near the starting structure, and from the starting structure too where the guess goes far. A few collinear magnetic orders are tried wherever a moment survives, and the relaxation keeps the starting symmetry unless such an order lowers it. All this is at 0 K, for perfectly ordered crystals, without zero-point energy, spin–orbit coupling or a Hubbard U. VASP gives the energies, forces and stresses, and our own optimiser moves the atoms and the cell, with the stress corrected for the finite cutoff."}, "structure": {"cell": {"a": 11.917, "b": 2.993, "c": 6.553}, "sites": [["Ni", "4c", 0.0506, 0.25, 0.251], ["Ni", "4c", 0.1234, 0.25, 0.6708], ["Ni", "4c", 0.2996, 0.25, 0.8826], ["Ni", "4c", 0.3512, 0.25, 0.4933], ["B", "4c", 0.025, 0.25, 0.9379], ["B", "4c", 0.2428, 0.25, 0.1854], ["B", "4c", 0.4609, 0.25, 0.9785]], "relaxed_in": "rev-vdW-DF2", "starting_structure": "a measured one from the Crystallography Open Database", "before_relaxation": {"space_group": "Pnma", "cell": {"a": 11.954, "b": 2.982, "c": 6.568}, "sites": [["Ni", "4c", 0.0503, 0.25, 0.249], ["Ni", "4c", 0.1244, 0.25, 0.6675], ["Ni", "4c", 0.2998, 0.25, 0.8788], ["Ni", "4c", 0.3516, 0.25, 0.4912], ["B", "4c", 0.0315, 0.25, 0.9328], ["B", "4c", 0.2435, 0.25, 0.1792], ["B", "4c", 0.4644, 0.25, 0.9815]]}}, "values": {"volume_Å3_per_atom": 8.35, "density_g_per_cm3": 7.59, "formation_energy_eV_per_atom": -0.279, "band_gap_eV": 0.0, "magnetic_order": "none"}, "measured": ["Measured at an unlisted temperature: a = 11.954 Å, b = 2.982 Å and c = 6.568 Å (Acta Chemica Scandinavica, 1967; COD 1510943). The relaxed volume is 0.2% smaller. In the measured cell, the relaxed fractional coordinates put every atom within 0.09 Å of its measured place. One B atom's 2 nearest B in the measured crystal lie at a mean of 1.89 Å, and in the relaxed one the same atoms lie at a mean of 1.80 Å. Either the calculation or the measurement may be at fault, since published coordinates are often much less sure than the cell."], "notes_on_the_results": {"notes": ["Relaxed Ni₄B₃: space group Pnma, 28 atoms in the primitive cell, 8.35 Å³ per atom, 7.59 g/cm³", "Neighbours: Ni1 has 7 B at 2.07 to 2.33 Å and 6 Ni (2 at 2.48, 2 at 2.54 and 2 at 2.61 Å). Ni2 has 6 B at 2.11 to 2.20 Å and 7 Ni (1 at 2.52, 2 at 2.58 and 4 at 2.61 Å). Ni3 has 4 B (1 at 2.02, 2 at 2.04 and 1 at 2.10 Å) and 8 Ni at 2.45 to 2.62 Å. Ni4 has 6 B at 2.12 to 2.40 Å and 7 Ni at 2.45 to 2.62 Å. B1 and B3 have 2 B at 1.79 to 1.81 Å (112 to 114° apart) and 7 Ni at 2.02 to 2.20 Å. B2 has 9 Ni at 2.04 to 2.40 Å.", "Formation energy: −0.279 eV per atom, from ferromagnetic fcc Ni (space group Fm-3m) and α-rhombohedral B (space group R-3m).", "Magnetism: no moments. No lower state came from starting with parallel or opposed spins.", "Band gap (rev-vdW-DF2): none, so it is a metal. The density of states at the Fermi level, averaged over about 0.1 eV, is 0.41 per eV per atom."]}, "run_times": {"this_calculation": ["The learned potential PET-OMat, first guess at the structure, which DFT may not use (28 atoms): 8 s on 4 vCPUs (Intel Xeon).", "VASP, rev-vdW-DF2 single point, 13 runs: from 3.7 min (28 atoms, 20 k-points, spin-polarised, light settings) to 26 min (56 atoms, 72 k-points, spin-polarised, light settings) on 32 vCPUs, summing to 84 min.", "The learned potential PET-OMat, finite-difference Hessian to precondition DFT's relaxation (28 atoms): 9 s on 4 vCPUs (Intel Xeon).", "VASP, rev-vdW-DF2 relaxation (28 atoms, 96 k-points, 4 steps): 22 min on 32 vCPUs (Intel Xeon).", "VASP, rev-vdW-DF2 single point with band energies (28 atoms, 198 k-points, bands at 128 k-points): 29 min on 32 vCPUs (Intel Xeon).", "Together these used 72 vCPU-hours."]}}